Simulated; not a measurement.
{"step": "Hf–O + H₂ → Hf–H + H–O", "site": "one of the stack's own Hf–O bonds", "place": "2.2 Å into the amorphous HfO₂ from interface 1, monolayer WS₂ under amorphous HfO₂", "stack": "amorphous HfO₂ on monolayer WS₂", "series": ["the reactions of one bond (at Hf63–O190, one of the stack's own Hf–O bonds) in a stack of amorphous HfO₂ on monolayer WS₂, by the reagent"], "model": "The clean cell has 198 atoms and is 12.7 × 11.0 Å in the plane. It repeats 6 Å of monolayer WS₂ and 13 Å of amorphous HfO₂, with no vacuum. The periodic stack alternates unstrained monolayer WS₂ with amorphous HfO₂, whose outermost O atoms are 11 Å apart, across van der Waals gaps. One S atom has a weak bond of 2.9 Å to an exposed Hf. The oxide's faces have 2.9 hydroxyl groups per nm². The oxide was melted and quenched alone, between flat walls, on the learned potential NEP89, and then annealed on the learned potential PET-MAD, while a restraint kept the film from polarising along the normal. This one was chosen from 8 that r²SCAN+rVV10 relaxed, by their energies, gaps, built-in fields and odd coordinations. It was made with Mo, of which W then replaced all. r²SCAN+rVV10 aged it by keeping whichever of 294 local disturbances lowered it without ordering the glass further, and relaxed its atoms and its period. It is one model of many possible local structures.", "method": "Plane-wave PAW DFT in our DFT code, with waves that fade out about a cutoff of 510 eV and end at 561, the one k-point (¼, ¼, ¼) and 0.01 eV of Gaussian smearing. A model of springs sketched routes for this step, with its possible partners and the sides from which they meet. PET-MAD and another learned potential followed those, and proposed 2 routes. The meta-GGA r²SCAN took a single point at each one's top, and relaxed the ends of each, with all atoms free in a fixed lattice. It ran a climbing-image nudged elastic band of five inner images on 1 of them. The screened hybrid HSE06 then relaxed that route's ends and band again. The values in the double range-separated hybrid HISS are single points on HSE06's structures. The values in the GGA RPBE are single points on r²SCAN's structures. In this stack r²SCAN has rVV10 and HSE06 has D3(BJ), and the others have no dispersion. The periodic images of each stage's fitted dipole are removed by this study's own model of layered dielectrics. In the model that corrects for periodic images, the sheet has its bulk crystal's permittivities over one layer's spacing, and a further 0.6 Å of vacuum, with smoothed edges, parts it from the insulator on each side. That width was fitted to the far atoms' potentials in 58 charged states of such stacks with glasses, and in five with h-BN. Every functional's start, top and end were solved with a search for lower electronic states. This is one step at one site of one model, and another mechanism can be lower. The energies have no vibrations, tunnelling or temperature.", "known_errors": "Against 10 measured activation energies of H₂'s reaction with dangling bonds and of the H's loss, with zero-point terms, HSE06 was 0.35 eV off on average (16% of their size). That missed our marks, but beat predicting no change between like cases. The others' mean misses were: HISS 0.36 eV (17%), r²SCAN 0.39 eV (18%). At the Si and Ge of a channel, its barriers counted from H₂ in the gas were on average 0.33 eV too low (21%), and its energies to free an H atom 0.48 eV too high (18%). Some of the measured barriers count from H₂ dissolved in the oxide, which could move that first error by 0.1 eV (6%) either way. Those are all in Si, SiGe, SiC or SiO₂, and no other material's, passivant's or step's energy was checked. In 162 cases drawn at random, a wider search from another seed found a top over 0.1 eV lower in r²SCAN for 11, by up to 1.05 eV (65% of its barrier). In 124 cases, VASP's r²SCAN barrier on the same structures differed by 0.01 eV on average (0.9%).", "notes": ["The two paths differ in whether Hf92–O174 changes, so some of the functionals' spread may come from that."], "conventions": "The reaction energy is the end's less the start's. Each is this route's own local minimum, with the reactants or the products side by side, and their lowest form can lie well under it. Atoms keep their numbers in the clean stack, but for added ones and the site's own H, which follow those, and z runs across the layers. Each near atom is given in one periodic image, so a bond may cross the cell's edge. An IAO charge is an atom's charge in our DFT code's intrinsic atomic orbitals.", "bonds_in_HSE06": {"broken": ["Hf63–O190", "Hf75–O95", "H199–H200"], "formed": ["Hf69–O95", "Hf77–O160", "Hf92–O145", "O190–H200"]}, "barrier_eV": {"HSE06": 0.65, "HISS": 0.73, "r²SCAN": 0.6, "RPBE": 0.52}, "reverse_barrier_eV": {"HSE06": 0.23, "HISS": 0.32, "r²SCAN": 0.15, "RPBE": 0.09}, "reaction_energy_eV": {"HSE06": 0.42, "HISS": 0.41, "r²SCAN": 0.45, "RPBE": 0.43}, "eV over the neutral site alone and H₂ in the gas": {"start": {"HSE06": 0.31, "HISS": 0.5, "r²SCAN": 0.38, "RPBE": 0.95}, "top": {"HSE06": 0.96, "HISS": 1.23, "r²SCAN": 0.99, "RPBE": 1.47}, "end": {"HSE06": 0.73, "HISS": 0.91, "r²SCAN": 0.83, "RPBE": 1.38}}, "agreement_of_the_functionals": {"spread_of_the_barrier": "0.21 eV, or 32% of HSE06's barrier", "all_give_the_reaction_energy_one_sign": true}, "paths": {"HSE06": {"distance_along_it_angstrom": [0.0, 0.5, 1.28, 2.19, 2.88, 3.51, 4.12], "uncorrected_energy_eV": [0.0, 0.0, 0.03, 0.31, 0.65, 0.45, 0.42], "lengths_angstrom": {"Hf63–O190": [2.21, 2.22, 2.25, 2.76, 2.86, 3.03, 3.08], "Hf63–H199": [2.28, 2.26, 2.24, 2.2, 2.01, 1.92, 1.92], "Hf69–O95": [2.89, 2.88, 2.86, 2.79, 2.76, 2.54, 2.38], "Hf75–O95": [2.36, 2.36, 2.38, 2.51, 2.51, 2.67, 2.9], "Hf77–O160": [3.03, 3.02, 2.97, 2.59, 2.5, 2.37, 2.3], "Hf92–O145": [2.83, 2.83, 2.78, 2.64, 2.63, 2.56, 2.48], "O190–H200": [2.18, 2.14, 2.08, 1.83, 1.24, 0.99, 0.99], "H199–H200": [0.76, 0.76, 0.76, 0.77, 0.98, 1.45, 1.54]}}, "r²SCAN": {"distance_along_it_angstrom": [0.0, 0.53, 1.33, 2.43, 3.21, 3.81, 4.3], "uncorrected_energy_eV": [0.0, 0.0, 0.03, 0.27, 0.6, 0.47, 0.45], "lengths_angstrom": {"Hf63–O190": [2.23, 2.23, 2.26, 2.97, 2.98, 3.07, 3.1], "Hf63–H199": [2.26, 2.26, 2.24, 2.21, 2.01, 1.93, 1.93], "Hf69–O95": [2.86, 2.86, 2.84, 2.74, 2.7, 2.51, 2.39], "Hf75–O95": [2.38, 2.38, 2.39, 2.62, 2.61, 2.73, 2.91], "Hf77–O160": [3.0, 3.0, 2.95, 2.49, 2.43, 2.35, 2.3], "Hf92–O145": [2.85, 2.84, 2.8, 2.63, 2.62, 2.57, 2.49], "Hf92–O174": [2.81, 2.81, 2.84, 2.93, 2.94, 3.01, 3.13], "O190–H200": [2.16, 2.14, 2.09, 1.89, 1.23, 1.01, 1.0], "H199–H200": [0.76, 0.76, 0.76, 0.77, 1.0, 1.42, 1.5]}}}, "hydrogen's_vibrations_in_r²SCAN": {"moving_atoms_with_all_others_held": ["H199", "H200"], "harmonic_modes_per_cm": {"start": [330, 463, 536, 741, 1032, 4153], "top": ["676i", 704, 1057, 1376, 1548, 1656], "end": [694, 751, 979, 1076, 1420, 2995], "H₂ in the gas": [4437]}, "zero_point_energy_to_add_eV": {"barrier": {"H": -0.057, "D": -0.04}, "top_over_H₂_in_the_gas": {"H": 0.12, "D": 0.08}, "reverse_barrier": {"H": -0.098, "D": -0.069}, "reaction_energy": {"H": 0.041, "D": 0.029}}}, "rates": {"about": "Estimates as (kT/h) exp(−barrier/kT), with any zero-point term above, and with no entropy or tunnelling. They are for atoms that already lie as at that end, so the supply of a reactant isn't in them. A barrier under 0.15 eV has none, nor has a path with no top between its ends, or an end that is held or that lies over a dip. The isotope ratio is from the harmonic partition functions of the modes above. An error of 0.1 eV is a factor of 18 at 125 °C, and of 6 at 400 °C.", "forward at 125 °C": {"log10_per_second": {"HSE06": 5.4, "HISS": 4.4, "r²SCAN": 6.0, "RPBE": 7.1}, "spread_in_decades": 2.7, "rate_over_that_with_D_for_every_moving_H": 2.5}, "forward at 400 °C": {"log10_per_second": {"HSE06": 8.7, "HISS": 8.1, "r²SCAN": 9.1, "RPBE": 9.7}, "spread_in_decades": 1.6, "rate_over_that_with_D_for_every_moving_H": 2.1}, "reverse at 125 °C": {"log10_per_second": {"HISS": 10.1}, "rate_over_that_with_D_for_every_moving_H": 2.6}, "reverse at 400 °C": {"log10_per_second": {"HISS": 11.5}, "rate_over_that_with_D_for_every_moving_H": 1.9}}, "electrons_in_HSE06": {"gap of monolayer WS₂, eV": 2.07, "start": {"iao_charges": {"H199": 0.04, "H200": 0.02, "Hf63": 1.5, "O190": -0.8}}, "top": {"iao_charges": {"H199": -0.23, "H200": 0.23, "Hf63": 1.46, "O190": -0.79}, "localised orbitals over the valence edge of monolayer WS₂": [{"eV": -0.88, "spin": "both", "filling": 1.0, "largest_shares": {"H199": 0.12, "O190": 0.1, "O138": 0.04, "W23": 0.04}}]}, "end": {"iao_charges": {"H199": -0.36, "H200": 0.34, "Hf63": 1.41, "O190": -0.79}}}, "ends_in_HSE06": {"start": [{"atom": "H199", "bonds_angstrom": {"H200": 0.755, "Hf63": 2.28}, "bond_angles_degrees": [83.2]}, {"atom": "H200", "bonds_angstrom": {"H199": 0.755}}, {"atom": "Hf63", "bonds_angstrom": {"O138": 1.943, "O178": 2.047, "O116": 2.118, "O98": 2.121, "O190": 2.212, "O141": 2.277, "H199": 2.28}}, {"atom": "O190", "bonds_angstrom": {"Hf89": 2.038, "Hf69": 2.101, "Hf63": 2.212}, "bond_angles_degrees": [101.1, 109.4, 137.1]}], "end": [{"atom": "H199", "bonds_angstrom": {"Hf63": 1.922}}, {"atom": "H200", "bonds_angstrom": {"O190": 0.986}}, {"atom": "Hf63", "bonds_angstrom": {"O138": 1.917, "H199": 1.922, "O178": 2.064, "O98": 2.099, "O141": 2.254, "O116": 2.259}}, {"atom": "O190", "bonds_angstrom": {"H200": 0.986, "Hf89": 2.189, "Hf69": 2.198}, "bond_angles_degrees": [102.4, 109.1, 140.4]}]}, "near_atoms_in_HSE06_angstrom": {"start": {"H200": [0.17, -0.84, -0.58], "H199": [0.43, -1.55, -0.57], "O190": [-0.24, 0.67, 0.93], "Hf63": [1.12, -0.96, 1.52], "O178": [2.16, 0.61, 0.74], "O98": [-0.84, -1.64, 1.95], "Hf89": [-2.17, 0.12, 1.31], "S27": [0.58, 0.54, -2.57], "Hf69": [0.97, 2.35, 1.26], "O162": [-2.65, -1.66, 0.24], "O138": [1.63, -2.64, 0.69], "S13": [-1.01, -2.24, -2.59], "O127": [-2.93, 1.47, 0.15], "O148": [-1.71, 0.53, 3.27], "O116": [0.94, -0.91, 3.63], "O166": [-1.1, 2.94, 2.23], "O129": [1.04, 1.98, 3.26], "S24": [2.17, -2.23, -2.55], "O160": [0.36, 3.86, 0.15], "O141": [3.18, -1.1, 2.48], "Hf73": [3.85, 1.01, 1.76], "Hf92": [-1.24, -1.22, 4.08], "O139": [-0.51, -4.41, 0.54], "Hf75": [-1.12, 4.66, 1.24], "Hf77": [1.48, -4.53, 1.24], "O168": [1.62, -3.73, 3.15], "Hf58": [2.49, -2.22, 4.18], "O145": [-0.06, 1.0, 5.38], "O95": [0.84, 4.94, 2.54]}, "top, those over 0.1 Å from the start": {"H200": [0.0, 0.0, 0.0], "H199": [0.34, -0.85, -0.34], "O190": [-0.48, 0.96, 0.62], "Hf63": [1.17, -1.22, 1.45], "O178": [1.99, 0.57, 0.9], "O98": [-0.86, -1.56, 1.89], "Hf89": [-2.28, 0.16, 1.25], "S27": [0.76, 0.61, -2.54], "Hf69": [0.89, 2.43, 1.29], "O138": [1.64, -2.86, 0.58], "S13": [-0.83, -2.15, -2.53], "O127": [-3.2, 1.41, 0.1], "O148": [-1.77, 0.58, 3.18], "S24": [2.35, -2.14, -2.51], "O160": [0.4, 4.11, 0.26], "O141": [3.13, -1.25, 2.44], "O139": [-0.64, -4.4, 0.55], "Hf75": [-1.28, 4.7, 1.25], "Hf77": [1.39, -4.76, 1.17], "O168": [1.52, -3.76, 3.08], "Hf58": [2.44, -2.32, 4.18], "O145": [-0.19, 0.92, 5.32], "O95": [0.83, 4.85, 2.62]}, "end, those over 0.1 Å from the start": {"H200": [-0.07, 0.62, 0.04], "H199": [0.33, -0.82, -0.32], "O190": [-0.52, 1.27, 0.62], "Hf63": [1.15, -1.21, 1.37], "O178": [1.92, 0.67, 1.0], "O98": [-0.88, -1.46, 1.87], "Hf89": [-2.31, 0.17, 1.23], "S27": [0.69, 0.6, -2.54], "Hf69": [0.96, 2.67, 1.43], "O162": [-2.77, -1.65, 0.26], "O138": [1.65, -2.9, 0.63], "S13": [-0.89, -2.14, -2.54], "O127": [-3.25, 1.39, 0.07], "O148": [-1.78, 0.66, 3.13], "O166": [-1.14, 3.15, 2.27], "O129": [0.92, 2.01, 3.32], "S24": [2.28, -2.14, -2.52], "O160": [0.39, 4.3, 0.32], "O141": [3.15, -1.24, 2.41], "Hf73": [3.74, 0.97, 1.75], "Hf92": [-1.23, -1.03, 4.06], "O139": [-0.67, -4.34, 0.55], "Hf75": [-1.4, 4.78, 1.19], "Hf77": [1.38, -4.8, 1.19], "O168": [1.49, -3.81, 3.12], "Hf58": [2.42, -2.3, 4.13], "O145": [-0.24, 0.88, 5.29], "O95": [1.08, 4.7, 2.67]}}, "run_times": ["r²SCAN relaxation in our DFT code (198 atoms): 143 s on 16 vCPUs (AMD EPYC).", "r²SCAN single point with a search for lower states in our DFT code, 4 runs (198 to 200 atoms): 217 to 763 s each on 16 vCPUs (AMD EPYC, Intel Xeon).", "sketches of the reaction's routes from a model of springs: 4 s on 2 vCPUs (Intel Xeon).", "searches for saddles and their ends with a learned potential, and not DFT (200 atoms): 10 s on one shared H100.", "r²SCAN single point in our DFT code, 2 runs (200 atoms): 50 to 72 s each on 16 vCPUs (AMD EPYC, Intel Xeon).", "r²SCAN relaxation of a reaction's end in our DFT code, 4 runs (200 atoms): 145 to 1,310 s each on 16 vCPUs (AMD EPYC, AMD EPYC 9755, Intel Xeon).", "search of the reaction's routes with the learned potential PET-MAD (200 atoms): 403 s on 16 vCPUs (AMD EPYC).", "r²SCAN elastic band in our DFT code (200 atoms): 937 s on 16 vCPUs (AMD EPYC).", "HSE06 relaxation in our DFT code (198 atoms): 1,190 s on 16 vCPUs (AMD EPYC).", "HSE06 single point with a search for lower states in our DFT code (198 atoms): 57 s on one H200.", "HSE06 relaxation of a reaction's end in our DFT code, 2 runs (200 atoms): 1,583 to 2,024 s each on 16 vCPUs (Intel Xeon).", "HSE06 elastic band in our DFT code (200 atoms): 4,463 s on 32 vCPUs (AMD EPYC 9755).", "HSE06 single point with a search for lower states in our DFT code, 3 runs (200 atoms): 55 to 57 s each on one H100.", "HISS single point with a search for lower states in our DFT code, 4 runs (198 to 200 atoms): 76 to 91 s each on one H100.", "RPBE single point with a search for lower states in our DFT code, 4 runs (198 to 200 atoms): 153 to 265 s each on 16 vCPUs (AMD EPYC 9755, Intel Xeon).", "r²SCAN displacements of hydrogen in our DFT code, 3 runs (200 atoms): 327 to 1,122 s each on 16 vCPUs (AMD EPYC, Intel Xeon)."]}